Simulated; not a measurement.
{"formula": "Ba3RuO6", "space_group": "C2/m", "property": "surface energy and work function", "of": {"face": "(1 1 0)", "terminations": ["half a plane of O, with Ba at 0.10 Å beneath it as cut", "half a plane of O, with Ba at 1.09 Å beneath it as cut"]}, "method": {"name": "r²SCAN on a slab", "program": "dft", "known_error": "In our r²SCAN tests on four faces of Fe and Ni, work functions were 0.25 to 1.0 eV too low, and Fe's mean surface energy matched measurement; other magnets' are untested."}, "notes": ["The slab was started in the crystal's magnetic order, and no other was tried at the face.", "The surface stress is rough: in our test on one face of a metal, it went from 0.8 to 1.9 N/m with the mesh and the thickness.", "The moments are sizes, for each element's outermost atoms, however deep those lie. Each is within a sphere whose radius is about 0.4 of its atom's shortest bond, so a change in that bond at the face changes the value by that alone.", "The cut leaves half of one plane on each side, and a face that ends in a whole plane can have very different values.", "The cut breaks 26.8 Ba–O (2.56 to 3.30 Å) and 1.5 Ru–O (1.93 Å) bonds per nm², for the two new faces together.", "The slab's two sides differ, so its energy and stress are their means, and any pair of numbers is in the order of the terminations.", "The slab is bare and stoichiometric. A learned potential (PET-OMat) chose its cut and starting positions, from which r²SCAN relaxed it, with its middle held. A reconstruction may have been missed, and no other thickness was tried.", "The remaining notes are on the crystal's structure and ground state.", "Without a U, r²SCAN can turn an insulating oxide or halide with moments into a metal.", "r²SCAN can give a metal moments that are too large, or that the real one lacks, and can choose the wrong order."], "caution": "Some of these results are doubtful; see the notes after them.", "values": {"mean_surface_energy_J_per_m2": 0.72, "work_function_eV": [3.48, 2.53], "mean_tensile_surface_stress_averaged_over_directions_N_per_m": 1.8, "outer_atoms_move_out_from_slab_middle_A": [{"O": -0.07}, {"O": -0.5}], "moment_within_spheres_of_topmost_atoms_μB": [{"Ru": 0.95}, {"Ru": 1.0}], "their_moment_within_spheres_in_the_crystal_μB": [{"Ru": 1.06}, {"Ru": 1.06}]}, "structure": {"cell": {"a": 10.41, "b": 6.052, "c": 6.326, "beta": 123.18}, "sites": [["Ba", "2a", 0, 0, 0], ["Ba", "4i", 0.2394, 0, 0.7228], ["Ru", "2d", 0, 0.5, 0.5], ["O", "4i", 0.2955, 0, 0.2082], ["O", "8j", 0.0558, 0.2746, 0.3478]], "relaxed_in": "r²SCAN", "starting_structure": "a calculated one from the Alexandria database", "slab": {"atoms": 60, "thickness_A": 14.9, "surface_cell": {"a": 6.02, "b": 11.15, "gamma": 89.8}}}, "ground_state": {"method": "r²SCAN", "program": "dft", "energy_above_hull_meV_per_atom": 59, "magnetic_order": "antiferromagnetic", "kind_of_order_is_decided_in_this_method": false}, "notes_on_the_results": {"notes": ["Relaxing moves O atoms by up to 1.6 Å, so the values are of a face that has rearranged, and may no longer end as it was cut.", "Another cut of this face, which the learned potential puts about as low or lower, wasn't calculated to the end or failed a check.", "The remaining notes are on the crystal's structure and ground state.", "The magnetic order is undecided, since the lowest states are too close to rank with confidence.", "The ground state leaves out spin–orbit coupling, which is strong on Ru, and can change or remove the moments, and with them the order and any gap."]}, "run_times": {"this_property": ["The learned potential PET-OMat, first guess at the structure, which DFT may not use (20 atoms): 8 s on 4 vCPUs (Intel Xeon).", "The learned potential PET-OMat, screening and relaxations of candidate slabs, 5 runs: from 85 s (at most 96 atoms, 1 face) to 7.2 min (at most 96 atoms, 12 faces) on 16 vCPUs (Intel Xeon), summing to 15 min.", "r²SCAN relaxation in a fixed cell, 4 runs (spin-polarised, cell with vacuum): from 3.8 min (40 atoms, 24 k-points, 6 steps) to 8.8 min (60 atoms, 24 k-points, 9 steps) on 16 vCPUs (AMD EPYC), summing to 26 min.", "r²SCAN single point, 7 runs (spin-polarised): from 77 s (20 atoms, 675 k-points) to 10 min (60 atoms, 45 k-points, cell with vacuum) on 16 vCPUs (AMD EPYC), summing to 34 min.", "Together these used 20 vCPU-hours.", "These runs were for 4 cuts of its faces together."]}}